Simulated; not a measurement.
{"film": "amorphous InGaZnO₄ (cooled at 270 K/ps)", "defect": "one added H", "method": "Plane-wave PAW DFT in VASP 6.6.1, with the potentials In_d, Ga_d_GW, Zn, O and H, at 450 eV, in a periodic amorphous cell of about 72 metal atoms, made self-consistent at the one k-point (¼, ¼, ¼). Each run begins with a rough one in PBEsol, which in a charged cell gives a BRMIX warning, as it starts from neutral atoms. Every run is a single point at a structure that r²SCAN relaxed in our DFT code, in a cell that a learned potential had quenched. A defect's structure is a minimum from a search about one site. It needn't be the lowest there, nor its charge the stable one. The cell has one defect for about 100 O, and a uniform background cancels any charge. Its O are matched to the perfect film's by the least movement, which also names any vacant site, and a distance from the defect is from the nearest of that site and its H. The O K edge is the absorption of X-rays by one O's 1s electron, in the dipole approximation, as the mean of three polarisations. The cell is made self-consistent, without spin, with a whole 1s electron or half of one taken from that O and from the cell, in the meta-GGA r²SCAN or LAK. With that density held, the empty levels are found at four special k-points. A line's energy is its level, plus the cost in total energy of the whole hole in the same functional, plus one constant for each method, which puts crystalline ZnO's highest peak at 537.6 eV, the median of seven published spectra, which span 1.1 eV. Lines are Gaussians, 1 eV wide at half height, and there are no vibrations or excitations of a second electron. Everything is for 528 to 548 eV. The edge is where the cross-section first reaches 0.25 Mb, the mean energy is weighted by it, and a peak is a maximum that stands out by 3% of the highest. An initial-state shift is the depth of r²SCAN's 1s level with no hole, less the mean in the perfect cell. For that, the levels of the half of the atoms that lie furthest from the defect are aligned with the perfect cell's. The O is the hydroxyl's, or at a vacancy the one within 4 Å whose level the vacancy changes most, up or down. It's compared with the O at the same site of the perfect film. A film's spectrum would be the mean over all its O. The initial-state shifts aren't corrected for the charged defect's periodic images or background. In, Ga and Zn count as bonded to O within 2.65, 2.35 and 2.5 Å, and to H within 2.45, 2.2 and 2.25, and H to O within 1.3.", "film's_making": "The film is modelled by 8 cubic, periodic and stoichiometric cells of 168 atoms, with no surface and no hydrogen of their own. A learned potential cooled each from a melt, at 270 K/ps from 1,900 to 700 K, at no pressure. r²SCAN relaxed the cells to zero pressure, though a cube keeps a shear stress of about 1 GPa, and aged them: it put a vacancy (neutral, and +2) or a proton at each O, or a hydride beside each metal atom, relaxed, undid that and relaxed again, and kept any form that was over 0.04 eV lower with no O–O or metal–metal bond. A wider search can still find lower ones. A sputtered or ALD film isn't made so, and its structure may differ.", "known_errors": "At three sites in r²SCAN with a whole hole, a 3×3×3 mesh in place of the four k-points changed the cross-section by 1% on average, and moved the edge and peaks by at most 0.1 eV, though a faint peak can come or go. No larger cell was tried, and no second code has repeated a spectrum.", "lab_check": "Six measured peaks of crystalline β-Ga₂O₃, In₂O₃ and Mg(OH)₂ were compared with our nearest ones. On the scale that we had fixed beforehand, from the highest peaks of ZnO and MgO, r²SCAN's with a whole hole were 1.0 eV off on average, or 30% of the peaks' spacing, which misses our bar of 15%. That matched different peaks of MgO, so after seeing the spectra we set the scale here on ZnO alone. On it the miss is 0.5 eV (15%) with a whole hole in either functional, which is no fresh test. Half a hole does as well on the oxides, but gives no separate first peak in the hydroxide. The heights weren't checked, and we found no measured spectrum of a film like these or of a defect.", "series": "O K edges: added H atoms in amorphous InGaZnO₄ (cooled at 270 K/ps)", "cell": {"name": "cell 8, site 156", "atoms_with_no_defect": "In24 Ga24 Zn24 O96", "side_Å": 12.96, "film's_density_g/cm³": 5.75}, "charge": "+1", "hydrogen_is": "a hydroxyl", "atoms_within_4_Å_of_the_defect_or_described_below,_by_their_numbers_in_this_cell,_xyz_in_Å": "H 168: 0.00 0.00 0.00; O 140: 0.18 -0.44 -0.84; Ga 35: 1.21 0.71 -2.01; Zn 67: -1.55 -0.95 -1.70; Ga 45: 2.13 -1.60 -0.50; O 165: 1.47 -1.97 1.18; O 106: -1.75 -0.99 2.01; O 160: 2.70 0.13 -1.09; O 127: -2.76 0.97 0.05; O 142: 1.30 2.58 1.10; O 110: 0.52 2.37 -2.07; Ga 36: -3.22 -0.66 0.88; O 166: -2.81 -1.85 -0.55; In 5: -0.79 0.29 3.33; O 156: -1.52 0.32 -3.12; Zn 53: 0.98 3.40 -0.55; O 84: 1.56 -2.83 -1.77; O 146: -1.39 2.18 2.65; Ga 33: -0.92 -2.58 2.66; Zn 64: 2.26 -1.41 2.84; O 103: 1.13 0.15 -3.73; Zn 56: -2.78 2.44 1.40", "O": "atom 140", "is": "a hydroxyl's O", "neighbours_(and_how_many_O_each_metal_has)": "Ga at 1.93 Å (4 O), Zn at 2.00 Å (4 O), Ga at 2.29 Å (5 O); H at 0.968 Å", "from_the_defect_Å": 0.97, "in_the_perfect_film": "Ga at 1.83 Å (4 O), Zn at 1.89 Å (4 O), Ga at 1.92 Å (5 O)", "moved_from_there_Å": 0.3, "initial-state_shift_in_r²SCAN_eV": 1.4, "of_which_the_change_from_the_perfect_film_eV": 1.99, "absorption_in_the_perfect_film": {"cross-section_in_Mb_at_every_0.5_eV_from_528_eV": {"r²SCAN, whole hole": "0.00 0.00 0.00 0.00 0.00 0.01 0.04 0.08 0.14 0.25 0.39 0.56 0.81 1.05 1.10 1.02 0.95 0.86 0.69 0.68 0.70 0.63 0.63 0.67 0.71 0.71 0.66 0.54 0.46 0.46 0.43 0.38 0.40 0.43 0.40 0.36 0.31 0.31 0.32 0.35 0.37", "r²SCAN, half a hole": "0.00 0.00 0.00 0.00 0.01 0.03 0.06 0.09 0.15 0.23 0.31 0.41 0.61 0.85 1.01 1.05 1.07 0.97 0.88 0.94 0.85 0.74 0.72 0.77 0.85 0.91 0.85 0.70 0.65 0.63 0.54 0.52 0.56 0.55 0.48 0.39 0.36 0.36 0.38 0.39 0.42", "LAK, whole hole": "0.00 0.00 0.00 0.00 0.00 0.01 0.04 0.08 0.15 0.27 0.41 0.58 0.80 1.03 1.09 1.04 0.96 0.82 0.66 0.63 0.64 0.60 0.59 0.63 0.65 0.65 0.61 0.52 0.45 0.46 0.43 0.38 0.39 0.42 0.40 0.36 0.31 0.30 0.32 0.35 0.38"}, "peaks_in_eV_(and_Mb)": {"r²SCAN, whole hole": "534.8 (1.11), 537.8 (0.70), 540.3 (0.71), 544.4 (0.43)", "r²SCAN, half a hole": "535.9 (1.07), 537.5 (0.94), 540.6 (0.91), 544.2 (0.56)", "LAK, whole hole": "534.9 (1.09), 540.2 (0.66), 544.5 (0.42)"}, "edge_eV": {"r²SCAN, whole hole": 532.51, "r²SCAN, half a hole": 532.6, "LAK, whole hole": 532.43}, "mean_energy_eV": {"r²SCAN, whole hole": 538.89, "r²SCAN, half a hole": 539.32, "LAK, whole hole": 538.86}}, "absorption_with_the_defect": {"cross-section_in_Mb_at_every_0.5_eV_from_528_eV": {"r²SCAN, whole hole": "0.00 0.00 0.00 0.00 0.00 0.00 0.00 0.00 0.00 0.01 0.04 0.14 0.31 0.54 0.82 1.02 1.18 1.36 1.48 1.35 1.19 1.05 0.82 0.65 0.61 0.63 0.63 0.68 0.68 0.61 0.53 0.43 0.35 0.31 0.34 0.38 0.39 0.39 0.39 0.38 0.35", "r²SCAN, half a hole": "0.00 0.00 0.00 0.00 0.00 0.00 0.00 0.00 0.00 0.01 0.03 0.07 0.12 0.23 0.38 0.54 0.72 0.95 1.16 1.26 1.42 1.50 1.32 1.06 0.92 0.82 0.85 0.92 0.93 0.88 0.74 0.56 0.44 0.42 0.45 0.47 0.48 0.48 0.49 0.45 0.36", "LAK, whole hole": "0.00 0.00 0.00 0.00 0.00 0.00 0.00 0.00 0.00 0.02 0.09 0.24 0.44 0.64 0.84 0.95 1.04 1.20 1.39 1.35 1.20 1.02 0.78 0.62 0.58 0.60 0.60 0.64 0.65 0.58 0.52 0.44 0.36 0.32 0.33 0.38 0.38 0.37 0.37 0.37 0.35"}, "peaks_in_eV_(and_Mb)": {"r²SCAN, whole hole": "537.0 (1.48), 541.7 (0.69), 545.9 (0.39)", "r²SCAN, half a hole": "538.4 (1.51), 541.8 (0.94), 547.0 (0.49)", "LAK, whole hole": "537.1 (1.40), 541.8 (0.66)"}, "edge_eV": {"r²SCAN, whole hole": 533.85, "r²SCAN, half a hole": 534.59, "LAK, whole hole": 533.53}, "mean_energy_eV": {"r²SCAN, whole hole": 539.47, "r²SCAN, half a hole": 540.33, "LAK, whole hole": 539.39}}, "change_from_the_perfect_film_eV": {"edge": {"r²SCAN, whole hole": 1.34, "r²SCAN, half a hole": 1.99, "LAK, whole hole": 1.09}, "mean energy": {"r²SCAN, whole hole": 0.57, "r²SCAN, half a hole": 1.01, "LAK, whole hole": 0.53}}, "run_times": ["r²SCAN ground state, with core levels and field gradients, in VASP, 2 runs (168 to 169 atoms): 705 to 765 s each on 16 vCPUs (AMD EPYC, Intel Xeon).", "r²SCAN single point with a core hole, and its absorption at that density, in VASP, 2 runs (168 to 169 atoms): 2,019 to 2,359 s each on 16 vCPUs (AMD EPYC, Intel Xeon).", "r²SCAN single point with half a core hole, and its absorption at that density, in VASP, 2 runs (168 to 169 atoms): 2,918 to 4,972 s each on 16 vCPUs (AMD EPYC).", "LAK single point with a core hole, and its absorption at that density, in VASP, 2 runs (168 to 169 atoms): 1,754 to 2,884 s each on 16 vCPUs (AMD EPYC).", "LAK ground state, with core levels and field gradients, in VASP, 2 runs (168 to 169 atoms): 1,112 to 1,133 s each on 16 vCPUs (AMD EPYC)."]}